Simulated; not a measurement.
{"formula": "AgAsTeO6", "space_group": "P-31c", "property": "point defect", "of": {"defect": "As on Te's site"}, "method": {"name": "HSE06 supercell at one k-point, with the atoms held where r²SCAN left them after a search in PBEsol, and corrected for its size", "program": "VASP 6.6.1, with our DFT code for the band gap and the permittivities, and pydefect 0.10.1 for the correction", "known_error": "This sort of defect wasn't checked systematically, but donors' levels deeper than 0.1 eV were 0.3 eV from measured ones on average, and anion vacancies' 0.5 eV; it binds localised holes less deeply than our study in r²SCAN, by up to 2 eV in the widest gaps."}, "notes": ["Charges from +1 to −1 were calculated, in a supercell of 72 atoms whose images lie 10.0 Å apart. There, at one mean-value k-point, away from Γ, VASP relaxed eight defect structures with PBEsol, and then, with r²SCAN, the best at each charge that the defect held. A relaxation stops, often at its first step in the second functional, once it is predicted to gain under 4 meV more in the first or 8 meV in the second, and that gain is counted. One that runs out of steps may have up to 50 meV left. The size correction (after Kumagai and Oba) uses a static permittivity of 6.1 to 10.9 by axis.", "Only the nearest neighbours are listed, so longer bonds may be left out.", "The remaining notes are on the crystal's structure and ground state.", "r²SCAN puts Cu's and Ag's filled d levels too high, so such a compound's gap is typically 0.8 to 1.5 eV too narrow, and can close."], "caution": "Some of these results are doubtful; see the notes after them.", "values": {"host_band_gap_eV": 2.11, "stable_charges": [0, -1], "further_charges_may_be_stable": true, "transition_levels": [{"charges": "0/-1", "above_valence_band_eV": null, "below_conduction_band_eV": null}]}, "structure": {"cell": {"a": 5.023, "c": 10.606}, "sites": [["Ag", "2b", 0, 0, 0], ["As", "2c", "1/3", "2/3", 0.25], ["Te", "2d", "2/3", "1/3", 0.25], ["O", "12i", 0.0135, 0.3848, 0.1504]], "relaxed_in": "r²SCAN", "starting_structure": "a calculated one from the Alexandria database"}, "ground_state": {"method": "r²SCAN", "program": "our DFT code", "energy_above_hull_meV_per_atom": 0, "magnetic_order": "none"}, "notes_on_the_results": {"notes": ["VASP then ran HSE06 on two of the defect's structures and on the perfect cell, with the atoms held. Those are the states that were stable in r²SCAN or might become so, and the hybrid hasn't tested any other charge. The valence-band top is the perfect cell's highest level, moved by r²SCAN's step from its k-point to the true top, and the gap of 2.1 eV is HSE06's by our DFT code. These values leave out spin–orbit coupling, which narrows the ground state's gap by 0.05 eV.", "As the Fermi level rises through the gap, the defect's charge goes from 0 to −1. (0/−1) isn't settled: at a charge of 0, the study in r²SCAN, with self-interaction taken out, traps its hole, and the hybrid binds it less than that study does, and by under 0.6 eV if at all, on a structure from that study. It isn't known whether the defect can turn positive.", "Counting from the valence-band top, the study from r²SCAN's energies, in the same gap, has (0/−1) at 0.67 eV. That study's energy at a charge of 0 isn't plain r²SCAN's, whose self-interaction tends to spread a carrier. The trapped hole's energy is taken from its orbital, as calculated in the same structure without that carrier.", "At a charge of −1, it has 6 O at 1.85 Å, where Te had 6 O at 1.94 Å.", "With self-interaction taken out, the study in r²SCAN traps a hole 0.67 eV from the valence-band top, at a charge of 0. Methods can differ by half an eV or more on such a carrier, even on one structure.", "These further numbers aren't settled. A state at a charge of 0 isn't counted, since a carrier is bound less than in r²SCAN with its self-interaction taken out. If it is counted, then by HSE06's own states, at 0 and −1, (0/−1) lies 0.29 eV above the valence-band top. The energy of so spread a hole depends on the cell. At its one k-point, the perfect crystal's highest filled level lies 0.01 eV below the valence-band top, and the hole gains up to 0.14 eV by exchange with itself.", "No starting structure put a second hole into the first one's distortion, so a state with two may lie lower than any here, which would deepen its level or add one."]}, "run_times": {"this_property": ["Our DFT code, r²SCAN single point (18 atoms, 48 k-points): 11 s on 4 vCPUs (Intel Xeon).", "Our DFT code, HSE06 single point with band energies (18 atoms, 75 k-points, bands at 3 k-points): 97 s on 16 vCPUs (Intel Xeon).", "Our DFT code, r²SCAN single point with band energies (18 atoms, 108 k-points, bands at 4 k-points): 17 s on 4 vCPUs (Intel Xeon).", "Our DFT code, r²SCAN DFPT Γ-point phonons, permittivity and Born charges with their ground state (18 atoms, 108 k-points, further k-points of its own for the field's response): 1.8 min on 16 vCPUs (Intel Xeon).", "pydefect, finite-size charge corrections, 12 runs: 2 to 4 s each on 4 vCPUs (AMD EPYC), summing to 34 s.", "Its runs, timed or not, include those on the perfect crystal, and the semilocal search for the defect's structures."]}}